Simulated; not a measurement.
{"material": "amorphous SiO₂/largely crystalline HfO₂ with an oxide layer of 50% Hg and 50% Zr", "family": "dipole layers between amorphous silica and largely crystalline hafnia", "design": {"dopant": "Zr", "codopant": "Hg", "share": 50}, "added_cations_1e14_per_cm2": {"Hg": 3.63, "Zr": 3.63}, "method": "Learned potentials made this structure. NEP89 quenched the two films, and PET-MAD relaxed them, and then, with every mass set to 25 u, melted the middle of the stack at 5000 K, held it at 3200 K for 4.5 ps, cooled it to 1400 K in 9 ps and then to 100 K, and relaxed it. r²SCAN at 500 eV (PAW, Γ point, dipole correction) then relaxed it for up to 12 steps, towards 0.12 eV/Å. Atoms tagged 0 stayed where the potentials put them, and those tagged 2 moved as one body. The undoped stacks' and crystalline oxides' values were calculated beforehand in the DFT code, with the same PAW files. A threshold shift is the vacuum step of a blank, which is the same stack with a layer of HfO₂, less this stack's.", "check_against_measurements": "This method missed its check: for six elements, differences between mean shifts were 0.32 V off, where 0.25 was allowed and predicting no change gives 0.44. That supports a large change's direction, and not its size. The other quantities are unchecked. No measured shift was compared for Hg. No measured shift was compared for Zr.", "limits": "There is no silicon channel, gate metal or fixed charge, and the layer was put at the interface by hand. The potentials have no explicit long-range electrostatics. PET-MAD's energies favour large dipoles more than r²SCAN's do, so it probably exaggerates differences between layers. The slab's free faces can set its gap. The melt's height is fixed by an assumed volume for each oxide, which the added thickness mostly repeats.", "note": "This is one small glass. Its step scatters from glass to glass by 0.6 to 1.2 V, depending on the layer, so only the mean of many is a prediction. A state's shares are as the DFT code divides it among the atoms, and another division would give other shares.", "zero_of_the_shifts": "The blank only adds HfO₂ to HfO₂, which should shift nothing, yet its vacuum step lies 0.26 ± 0.05 V from that of the stack with no layer, for an unknown cause. So the zero of these shifts is unsure by about that much, and those from the blank were mostly more negative than the measured ones.", "r2SCAN": {"vacuum_step_hafnia_less_silica_eV": -1.126, "slab_gap_eV": 0.562, "highest_filled_state_shares": {"O": 0.94, "Si": 0.01, "Hf": 0.02, "Hg": 0.01, "Zr": 0.01}, "lowest_empty_state_shares": {"O": 0.61, "Si": 0.01, "Hf": 0.02, "Hg": 0.35, "Zr": 0.01}, "threshold_shift_V": -0.459, "largest_force_left_eV_per_angstrom": 0.109, "dopants": {"Hg": {"effective_coordination_number": 2.66, "oxygen_bond_angstrom": 2.195, "share_of_its_oxygens_on_Si": 0.36, "share_of_its_oxygens_on_Hf": 0.45}, "Zr": {"effective_coordination_number": 5.9, "oxygen_bond_angstrom": 2.131, "share_of_its_oxygens_on_Si": 0.3, "share_of_its_oxygens_on_Hf": 0.6}}, "Si_O_Si_bridges": 44, "oxygens_on_one_Si": 8, "O_O_bonds": 0}, "structure_from_the_learned_potentials": {"cell_angstrom": [10.5, 10.5, 29.0], "elements": "O O Si O O O O Si O O O Si O O O Si O Si Si O O O O O O O Si O Si Si O O O Si O O Si O Si O Si O O O O Si O O Si O Si O O O O Si O O Si O O Si Si O O Si Si O Si Si O O O Hf O Hf O Hf Hf Hf Hf Hf O O O O O Hf O O O O O O O Hf O Hf O Hf O Hf O O Hf O Hf O Hf O O O Hf O O O O Hf O O O O O Hf O Hf Hf O O O Hf O Hf O O O O Hf O Hf O O O O Hg Zr O O O Zr O O Hg Hg O Hg O O O O O O Zr Zr", "tags": "01110110011110011111010011011001010100000110011000001100011110110000110111122212122222121112121122212221112212111122212212121121121111112222212111111111111111111111", "positions_angstrom": [[8.967, 6.445, 8.265], [6.526, 7.097, 15.202], [2.14, 2.621, 11.751], [5.08, 6.681, 9.841], [9.405, 0.626, 8.151], [7.536, 5.704, 12.14], [9.401, 5.023, 10.446], [9.169, 3.607, 6.396], [5.308, 5.463, 5.437], [8.618, 1.222, 12.512], [7.759, 8.237, 13.142], [7.222, 7.274, 11.935], [3.119, 7.595, 11.312], [7.286, 8.563, 8.029], [1.901, 3.538, 7.678], [10.179, 0.664, 12.429], [7.92, 0.568, 10.113], [2.03, 4.332, 9.094], [9.338, 10.428, 9.607], [2.602, 9.6, 9.717], [4.008, 9.13, 7.518], [3.62, 4.7, 9.196], [6.119, 5.39, 7.87], [0.86, 5.498, 8.938], [4.51, 9.897, 11.336], [8.042, 9.292, 15.526], [3.455, 10.267, 8.513], [9.409, 4.28, 13.102], [3.021, 9.203, 11.245], [6.698, 5.622, 6.318], [3.082, 10.198, 5.356], [10.322, 0.126, 10.873], [2.336, 0.606, 7.689], [6.932, 8.551, 14.591], [7.866, 4.524, 5.971], [0.858, 1.835, 12.4], [9.377, 0.523, 6.524], [7.292, 7.122, 5.962], [1.704, 3.716, 6.075], [3.676, 7.601, 5.222], [1.979, 0.696, 6.095], [2.042, 9.617, 12.424], [5.63, 7.441, 12.158], [3.804, 6.419, 7.402], [4.608, 0.813, 9.036], [3.648, 4.76, 13.441], [5.97, 1.527, 11.414], [8.884, 2.026, 6.072], [8.414, 7.812, 8.939], [9.402, 3.874, 7.981], [4.685, 5.792, 8.593], [0.396, 0.261, 5.947], [1.671, 3.509, 10.456], [0.764, 3.919, 16.32], [2.661, 4.949, 5.512], [9.754, 5.168, 8.886], [0.123, 4.007, 5.714], [2.581, 5.632, 14.278], [7.589, 1.623, 11.315], [4.056, 5.305, 11.957], [7.766, 7.628, 10.44], [7.172, 8.71, 6.395], [8.571, 4.521, 11.748], [3.325, 1.678, 11.18], [8.358, 9.813, 6.026], [4.127, 9.036, 5.901], [3.829, 6.07, 5.819], [2.122, 2.226, 5.519], [4.454, 6.721, 11.344], [4.666, 0.892, 10.722], [5.762, 9.239, 5.729], [9.587, 8.869, 9.202], [5.644, 9.566, 14.469], [7.549, 2.986, 17.714], [7.619, 4.349, 15.972], [3.884, 9.459, 22.243], [0.382, 5.578, 23.723], [2.131, 1.622, 23.346], [3.874, 8.162, 18.024], [7.379, 4.215, 22.253], [5.778, 5.656, 19.628], [2.132, 6.874, 23.351], [9.122, 5.625, 21.771], [7.384, 8.023, 23.778], [9.12, 0.374, 21.76], [0.382, 8.02, 23.774], [3.916, 9.738, 20.158], [0.382, 4.212, 22.248], [7.315, 9.73, 20.118], [2.087, 4.575, 18.341], [3.904, 1.744, 19.89], [5.635, 8.344, 21.962], [7.402, 4.516, 20.149], [2.131, 5.624, 21.768], [2.34, 9.551, 18.189], [0.295, 8.582, 18.205], [7.379, 2.77, 23.776], [7.381, 9.461, 22.243], [9.128, 3.098, 21.959], [9.109, 5.836, 19.633], [9.131, 8.344, 21.959], [0.381, 9.46, 22.244], [7.376, 0.328, 23.717], [0.344, 4.504, 20.15], [7.383, 8.353, 18.518], [0.343, 9.746, 19.952], [9.127, 1.624, 23.345], [5.63, 3.098, 21.962], [2.212, 0.543, 19.606], [5.633, 5.626, 21.769], [4.044, 4.435, 20.056], [5.019, 4.68, 14.296], [0.438, 3.226, 18.488], [2.143, 2.007, 18.066], [3.883, 0.325, 23.716], [2.133, 3.095, 21.956], [0.382, 2.768, 23.768], [9.112, 0.673, 19.608], [5.629, 0.375, 21.758], [3.882, 8.019, 23.773], [5.826, 4.238, 18.023], [2.132, 8.345, 21.959], [7.473, 1.493, 16.409], [5.633, 6.874, 23.356], [8.882, 9.823, 18.128], [3.87, 3.228, 18.329], [5.63, 1.62, 23.346], [0.331, 7.046, 19.911], [5.116, 1.634, 17.704], [0.374, 0.327, 23.716], [5.522, 0.501, 19.547], [9.515, 1.815, 17.832], [2.007, 6.004, 19.71], [0.072, 6.168, 15.314], [3.844, 6.961, 19.587], [0.398, 1.764, 19.935], [7.378, 5.578, 23.733], [9.13, 6.875, 23.355], [3.878, 2.767, 23.775], [3.882, 4.211, 22.25], [2.129, 0.372, 21.763], [9.157, 4.324, 18.199], [3.882, 5.577, 23.725], [5.56, 9.435, 18.115], [2.52, 0.171, 14.14], [5.612, 5.514, 16.047], [10.252, 10.218, 13.772], [1.748, 7.092, 17.779], [7.401, 7.032, 20.029], [9.226, 0.453, 15.999], [7.321, 1.726, 19.396], [0.26, 9.611, 16.457], [1.872, 2.151, 15.577], [5.444, 0.462, 15.959], [3.911, 6.89, 16.445], [10.363, 8.102, 14.515], [2.809, 3.394, 13.019], [5.988, 6.857, 17.949], [9.765, 2.217, 15.117], [3.727, 4.248, 16.515], [9.099, 7.273, 18.086], [7.823, 3.213, 11.14], [9.491, 4.236, 15.109], [2.135, 5.624, 16.238]]}, "structure_after_r2SCAN": {"cell_angstrom": [10.5, 10.5, 29.0], "elements": "O O Si O O O O Si O O O Si O O O Si O Si Si O O O O O O O Si O Si Si O O O Si O O Si O Si O Si O O O O Si O O Si O Si O O O O Si O O Si O O Si Si O O Si Si O Si Si O O O Hf O Hf O Hf Hf Hf Hf Hf O O O O O Hf O O O O O O O Hf O Hf O Hf O Hf O O Hf O Hf O Hf O O O Hf O O O O Hf O O O O O Hf O Hf Hf O O O Hf O Hf O O O O Hf O Hf O O O O Hg Zr O O O Zr O O Hg Hg O Hg O O O O O O Zr Zr", "tags": "01110110011110011111010011011001010100000110011000001100011110110000110111122212122222121112121122212221112212111122212212121121121111112222212111111111111111111111", "positions_angstrom": [[8.967, 6.445, 8.265], [6.614, 7.166, 14.838], [2.187, 2.615, 11.697], [5.012, 6.816, 9.757], [9.405, 0.626, 8.151], [7.619, 5.726, 12.214], [9.408, 5.058, 10.434], [9.169, 3.607, 6.396], [5.308, 5.463, 5.437], [8.647, 1.337, 12.464], [7.887, 8.347, 12.935], [7.252, 7.259, 11.882], [3.132, 7.634, 11.403], [7.286, 8.563, 8.029], [1.901, 3.538, 7.678], [10.193, 0.76, 12.356], [7.91, 0.58, 10.12], [2.04, 4.347, 9.073], [9.326, 10.449, 9.598], [2.63, 9.618, 9.764], [4.008, 9.13, 7.518], [3.635, 4.685, 9.172], [6.119, 5.39, 7.87], [0.86, 5.498, 8.938], [4.582, 9.909, 11.344], [8.092, 9.256, 15.485], [3.455, 10.267, 8.513], [9.546, 4.224, 12.949], [3.081, 9.239, 11.281], [6.698, 5.622, 6.318], [3.082, 10.198, 5.356], [10.365, 0.237, 10.81], [2.336, 0.606, 7.689], [7.095, 8.617, 14.372], [7.866, 4.524, 5.971], [0.93, 1.854, 12.404], [9.377, 0.523, 6.524], [7.292, 7.122, 5.962], [1.704, 3.716, 6.075], [3.676, 7.601, 5.222], [1.979, 0.696, 6.095], [2.233, 9.748, 12.568], [5.661, 7.413, 12.129], [3.804, 6.419, 7.402], [4.608, 0.813, 9.036], [3.825, 4.735, 13.195], [5.975, 1.564, 11.414], [8.884, 2.026, 6.072], [8.414, 7.812, 8.939], [9.402, 3.874, 7.981], [4.685, 5.792, 8.593], [0.396, 0.261, 5.947], [1.695, 3.512, 10.439], [1.017, 4.009, 15.91], [2.661, 4.949, 5.512], [9.754, 5.168, 8.886], [0.123, 4.007, 5.714], [2.824, 5.763, 13.924], [7.588, 1.682, 11.274], [4.132, 5.254, 11.691], [7.712, 7.542, 10.375], [7.172, 8.71, 6.395], [8.583, 4.534, 11.701], [3.345, 1.645, 11.15], [8.358, 9.813, 6.026], [4.127, 9.036, 5.901], [3.829, 6.07, 5.819], [2.122, 2.226, 5.519], [4.469, 6.761, 11.276], [4.703, 0.9, 10.693], [5.762, 9.239, 5.729], [9.565, 8.874, 9.284], [5.901, 9.759, 14.126], [7.78, 3.173, 17.4], [7.783, 4.418, 15.606], [4.17, 9.548, 21.745], [0.669, 5.667, 23.225], [2.417, 1.712, 22.848], [4.184, 8.254, 17.598], [7.666, 4.304, 21.755], [6.032, 5.802, 19.173], [2.419, 6.964, 22.853], [9.408, 5.714, 21.273], [7.67, 8.112, 23.28], [9.406, 0.464, 21.262], [0.668, 8.11, 23.276], [4.211, 9.813, 19.643], [0.668, 4.301, 21.75], [7.589, 9.81, 19.595], [2.367, 4.657, 17.9], [4.172, 1.835, 19.341], [5.921, 8.434, 21.464], [7.687, 4.576, 19.561], [2.417, 5.713, 21.27], [2.618, 9.627, 17.713], [0.59, 8.664, 17.795], [7.666, 2.859, 23.277], [7.668, 9.55, 21.745], [9.415, 3.188, 21.461], [9.382, 5.962, 19.145], [9.417, 8.434, 21.461], [0.667, 9.549, 21.746], [7.663, 0.417, 23.219], [0.594, 4.608, 19.634], [7.666, 8.471, 17.964], [0.636, 9.855, 19.489], [9.414, 1.714, 22.847], [5.916, 3.188, 21.464], [2.486, 0.613, 19.11], [5.92, 5.716, 21.271], [4.306, 4.54, 19.589], [5.257, 4.626, 13.92], [0.695, 3.325, 18.008], [2.411, 2.067, 17.468], [4.17, 0.414, 23.218], [2.42, 3.185, 21.458], [0.668, 2.857, 23.27], [9.387, 0.789, 19.179], [5.915, 0.465, 21.26], [4.169, 8.109, 23.275], [6.006, 4.391, 17.572], [2.418, 8.434, 21.461], [7.662, 1.604, 15.965], [5.92, 6.963, 22.858], [9.207, 9.959, 17.692], [4.088, 3.385, 17.88], [5.916, 1.71, 22.848], [0.592, 7.17, 19.47], [5.409, 1.813, 17.228], [0.66, 0.417, 23.218], [5.81, 0.569, 19.105], [9.673, 1.969, 17.442], [2.263, 6.11, 19.264], [0.264, 6.246, 14.943], [4.101, 7.049, 19.144], [0.723, 1.856, 19.419], [7.665, 5.667, 23.235], [9.417, 6.965, 22.857], [4.165, 2.857, 23.277], [4.168, 4.301, 21.752], [2.415, 0.462, 21.265], [9.448, 4.48, 17.623], [4.168, 5.667, 23.227], [5.834, 9.604, 17.579], [3.487, -0.05, 14.112], [5.769, 5.529, 15.646], [10.179, 10.193, 13.597], [1.983, 7.169, 17.351], [7.688, 7.127, 19.494], [9.448, 0.423, 15.698], [7.552, 1.814, 18.962], [0.552, 9.69, 16.028], [1.866, 2.037, 15.129], [5.72, 0.715, 15.569], [4.122, 6.939, 16.042], [10.559, 8.139, 14.121], [2.914, 3.36, 12.973], [6.182, 7.036, 17.518], [10.09, 2.194, 14.855], [3.93, 4.29, 16.035], [9.392, 7.393, 17.593], [7.776, 3.273, 11.078], [9.701, 4.383, 14.904], [2.338, 5.71, 15.851]]}, "run_times": ["melt and quench of 2 cells with the learned potential PET-MAD, 64 runs (164 atoms): 2,432 to 6,068 s each on 4 vCPUs (AMD EPYC, Intel Xeon).", "r²SCAN relaxation, 117 runs (164 atoms): 139 to 2,108 s each on 16 vCPUs (AMD EPYC, Intel Xeon).", "HSE06 single point, 2 runs (164 atoms): 415 to 482 s each on 16 vCPUs (AMD EPYC)."]}